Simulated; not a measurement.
{"formula": "NdOBr", "space_group": "P4/nmm", "property": "large polarons", "method": {"name": "r²SCAN, by Fröhlich's model and Feynman's solution of it, from the band masses, the Born charges and the vibrations at Γ", "program": "our DFT code", "known_error": "In our tests on six simple semiconductors and halides, the electrons' coupling lay within 20% of the value that follows from measurements in five (listed by Devreese, arXiv:cond-mat/0004497) and was half of it in CuCl (whose measured phonon we took from memory), and holes, edges of d or f bands and compounds of Pb, Bi or Po weren't tested; none of those tests used our PAW files with 4f in the core."}, "notes": ["Spin–orbit coupling is left out. Where an edge is made of the levels of Br, other than s levels, it can change that carrier's mass severalfold, and the other values change with the mass.", "With 4f held in the core, the band edges are those of the other electrons, and the real crystal may have a 4f level between them.", "Masses are in electron masses, at the polar phonons' energy from each band edge, and α is the Fröhlich coupling. The model leaves out short-range forces, which can trap a carrier whatever its α.", "Here k is in the reciprocal vectors of the cell that is given.", "The remaining notes are on the crystal's structure and ground state.", "Nd is calculated as trivalent, with its 4f electrons held in the core, so their moment and levels are left out. Its PAW file is pslibrary's, regenerated with an added f projector that was set by agreement with VASP.", "The gap in r²SCAN is usually too narrow, but the 4f levels that are left out, above all Pr's and Tb's, can really lie inside a wide gap, and make the real one narrower still."], "caution": "The crystal's structure or ground state is in some doubt; see the notes after the results.", "structure": {"origin_choice": 2, "cell": {"a": 4.013, "c": 8.189}, "sites": [["Nd", "2c", 0.25, 0.25, 0.1462], ["O", "2a", 0.75, 0.25, 0], ["Br", "2c", 0.25, 0.25, 0.6584]], "relaxed_in": "r²SCAN", "starting_structure": "a measured one from the Crystallography Open Database"}, "values": {"electron_frohlich_coupling": 2.86, "electron_polaron_binding_meV": 108, "electron_polaron_mass_m_e": 1.4, "hole_frohlich_coupling": 4.39, "hole_polaron_binding_meV": 171, "hole_polaron_mass_m_e": null, "mean_longitudinal_polar_phonon_meV": 36}, "ground_state": {"method": "r²SCAN", "program": "our DFT code", "energy_above_hull_meV_per_atom": 0, "magnetic_order_without_4f_moments": "none"}, "notes_on_the_results": {"notes": ["ε∞ is 4.07 and ε₀ is 11.8, and 1/ε∞ − 1/ε₀, as a mean over directions, is 0.158. The longitudinal polar modes that screen most lie between 13 and 67 meV. One mean stands for them only roughly.", "Electrons, at Γ: the conductivity mass is 0.78, and α uses ⟨√m⟩² = 0.78. Summed over the polar modes, α is 2.86, and with a mean phonon of 36 meV the length √(ħ/2mω) is 11.6 Å. The polaron is bound by 108 meV, and its mass is 1.4. Another valley at a point near k = (0.33, 0.33, 0.1), 0.07 eV further from the gap, is left out.", "Holes, at Γ: the conductivity mass is 1.8, and α uses ⟨√m⟩² = 1.8. Summed over the polar modes, α is 4.39, and with a mean phonon of 37 meV the length √(ħ/2mω) is 7.6 Å. The polaron is bound by 171 meV, and its mass is 5.5. By direction and band, the masses run from about 0.49 to 2.8 or more, so one mass stands for them only roughly. The band is no ellipsoid, and by a rough estimate its warping could change the polaron's mass by over a fifth. So the polaron's mass counts as no value.", "Each band within 0.12 eV of an edge is calculated out to 0.4 Å⁻¹ from it, and interpolated smoothly between the calculated directions. The conductivity mass is from the carriers' mean squared speed in those bands, by Boltzmann's weights. Their kT is set to two fifths of the phonons' energy, so that a parabolic band's current would be carried at that energy.", "For the coupling and the range of masses, a band is taken as a parabola in each direction, which understates α and the polaron's mass where it flattens further out. Where it doesn't reach the phonons' energy, the parabola is fitted where it comes nearest to that, and is rough. In the coupling, a split-off band counts by its Boltzmann factor at 300 K, or is left out if it's over 0.04 eV away and flat in some direction. A polaron's mass is the conductivity mass times the factor that Feynman's whole solution gives for the ellipsoid that best fits its band.", "The remaining notes are on the crystal's structure and ground state.", "Its volume ends 7% larger and its cell's c ends 7% longer than in the measured structure from which it began, which is beyond the usual error."]}, "run_times": {"this_property": ["Our DFT code, r²SCAN DFPT Γ-point phonons, permittivity and Born charges with their ground state (6 atoms, 64 k-points, 64-point k-mesh for the field's response in a reduced basis, 384-point k-mesh for the sum of the electric susceptibility): 2.7 min on 4 vCPUs (Intel Xeon).", "Our DFT code, r²SCAN single point with band energies, 3 runs (6 atoms, 64 k-points): from 5 s (bands at 11 k-points) to 7 s (bands at 49 k-points) on 4 vCPUs (Intel Xeon), summing to 17 s.", "Together these used 12 vCPU-minutes."]}}